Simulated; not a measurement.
{"material": "amorphous C₅₇Si₂₄B₁₃H₆ at 2.002 g/cm³", "nominal_atomic_percent": {"B": 13.0, "C": 57.0, "H": 6.0, "Si": 24.0}, "how_its_cells_were_made": "Learned potentials (NEPs) cooled 6 melts of about 105 atoms (starting temperature 3500 to 4000 K) at 7.7 to 35 K/ps, at the stated density. Of several coolings of each, the amorphous one of lowest energy was annealed by the learned potential PET-MAD. The amorphous ones were 4 from NEP89 and 1 from the NEP fitted to PBEsol. VASP, in r²SCAN+rVV10 without spin, then relaxed each glass's atoms at 0 K. Springs hindered gas molecules from forming while it was hot. The density is an input. So fast a quench leaves far more dangling bonds than a real film has, and the composition may really crystallise or unmix.", "remarks": ["Some of these results are doubtful; see the notes after them."], "cell": "Number 3 of 5. One cell's values scatter about the glass's.", "atoms_in_the_cell": {"B": 14, "C": 60, "H": 6, "Si": 25}, "structure": {"method": "A learned potential's quench, last relaxed in r²SCAN+rVV10 by our DFT code.", "cubic_cell_side_angstrom": 10.944, "positions_angstrom": {"B": [[10.01, 10.0, 2.93], [5.61, 10.43, 7.62], [4.28, 8.63, 8.0], [2.91, 0.18, 2.11], [3.99, 5.03, 2.67], [6.29, 8.22, 10.1], [3.89, 10.91, 9.52], [1.61, 9.39, 3.11], [6.6, 4.49, 9.3], [6.38, 7.56, 2.11], [10.8, 8.06, 1.93], [2.11, 8.55, 6.35], [3.74, 2.86, 7.84], [0.46, 0.88, 8.6]], "C": [[10.5, 8.45, 10.3], [2.29, 9.89, 5.67], [1.5, 10.55, 10.31], [2.14, 2.72, 8.21], [2.12, 9.89, 1.72], [10.64, 3.25, 8.11], [3.07, 0.2, 3.66], [6.55, 0.08, 8.74], [0.5, 10.47, 9.34], [3.63, 2.55, 2.22], [1.41, 5.0, 7.65], [7.5, 10.16, 5.86], [4.8, 4.72, 3.87], [3.02, 3.17, 10.51], [5.63, 5.09, 10.49], [9.63, 1.12, 1.28], [7.97, 6.8, 4.24], [4.28, 2.41, 6.48], [2.93, 4.19, 0.54], [7.82, 0.56, 8.59], [5.16, 5.73, 4.88], [8.72, 6.55, 5.53], [3.15, 1.51, 1.37], [9.62, 6.25, 8.25], [8.03, 3.72, 9.52], [9.11, 1.96, 0.44], [3.66, 1.26, 4.39], [6.22, 5.08, 7.93], [6.09, 10.07, 6.2], [5.16, 7.81, 9.05], [10.21, 6.07, 5.26], [3.66, 1.35, 5.81], [5.04, 3.28, 5.71], [6.02, 8.69, 1.26], [4.08, 2.36, 3.6], [2.17, 6.77, 4.36], [10.33, 0.3, 2.05], [2.4, 10.06, 4.29], [8.38, 9.87, 4.81], [7.87, 4.85, 1.6], [1.93, 1.31, 8.52], [0.32, 8.69, 0.54], [4.74, 3.39, 4.31], [4.06, 10.21, 8.14], [2.55, 0.72, 9.91], [3.47, 3.89, 1.81], [3.66, 8.02, 6.62], [8.48, 9.77, 3.36], [0.67, 8.01, 6.61], [10.32, 1.97, 8.54], [3.21, 3.43, 9.07], [6.04, 9.42, 0.21], [1.07, 3.65, 7.85], [9.82, 4.77, 4.46], [7.47, 7.18, 10.1], [9.9, 6.81, 2.02], [0.15, 8.85, 3.32], [10.62, 9.34, 9.24], [2.88, 1.82, 0.01], [1.4, 9.67, 0.51]], "H": [[10.57, 4.0, 4.29], [0.45, 0.52, 1.92], [6.12, 1.21, 0.37], [9.4, 9.72, 5.21], [5.21, 4.29, 0.16], [7.73, 10.35, 2.81]], "Si": [[10.44, 5.6, 0.56], [9.38, 6.97, 9.98], [6.64, 6.8, 8.4], [0.14, 6.23, 7.07], [10.2, 8.99, 7.45], [6.12, 7.13, 4.08], [8.75, 3.83, 0.39], [3.51, 6.38, 5.66], [8.68, 10.73, 7.14], [5.05, 8.81, 5.46], [6.8, 6.06, 0.68], [8.44, 4.62, 5.84], [9.15, 4.42, 8.12], [4.23, 6.28, 9.82], [8.51, 7.38, 7.17], [6.11, 4.68, 6.19], [5.66, 0.12, 10.41], [2.69, 6.46, 2.67], [3.22, 5.2, 8.03], [8.86, 5.53, 3.01], [0.45, 7.51, 4.69], [2.14, 5.95, 0.36], [8.29, 7.93, 2.8], [8.73, 1.9, 9.52], [2.89, 0.14, 6.94]]}}, "density": {"method": "It's an input.", "g_per_cm3": 2.0}, "pressure": {"method": "The static pressure at that density, in r²SCAN+rVV10 by our DFT code.", "known_error": "It was within 1.5 GPa of VASP's in 19 films. It depends on the quench, and isn't a prediction of a deposited film's stress.", "gpa": -2.4}, "thermal_conductivity": {"method": "Calculated by the harmonic theory of Allen and Feldman, in r²SCAN+rVV10 without spin, by our plane-wave PAW DFT code. That relaxed the cell's atoms again at its volume, to 0.003 eV/Å, and found its force constants by perturbation theory, at 500 eV and the k-point (¼, ¼, ¼). They were interpolated to 4×4×4 wavevectors. The long-ranged forces of the Born charges are left out in this cell, where the filled and empty levels at that k-point, which may be a defect's, lie within 0.5 eV, and the levels there are smeared by 0.05 eV. A mode's diffusivity sums its couplings to the others by the heat flux, and we gave that sum's delta function a Gaussian's standard deviation of 1.9 meV, which is four spacings of the lower half of the modes. The modes have Bose–Einstein statistics, and the structure is frozen at every temperature. Anharmonicity, the long free paths of sound waves, any electrons' heat and a film's interfaces are left out.", "known_error": "It failed its check, and can read far too low. For 17 films of silicon nitride, silicon and carbon at room temperature, it gave a median 0.7 of the measured value, and 0.4 to 1.0 for eight in ten. It told them apart no better than one constant does. Hydrogenated silicon came out at a third of the measured value, and a bulk diamond-like carbon at under a tenth. Three carbon films read 0.8 to 1.5 at room temperature, and 0.4 to 0.9 at 100 K.", "cautions": ["Some of these results are doubtful; see the notes after them."], "at_300_k_w_per_m_k": 0.895, "along_x_y_and_z_at_300_k_w_per_m_k": [0.702, 0.808, 1.17], "by_temperature_w_per_m_k": {"100 K": 0.354, "150 K": 0.553, "200 K": 0.703, "250 K": 0.814, "300 K": 0.895, "400 K": 1.0, "500 K": 1.06, "600 K": 1.1}, "notes_on_the_results": {"cautions": ["In this cell, halving or doubling the Gaussian changes the value at 100 K by 10%."]}}, "notes_on_the_results": {"remarks": ["1 of the 6 melts ended with crystallites or stacked layers, and is left out.", "The cells that count have small voids, as 2% of their volume lies over 2.5 Å from any atom."]}, "run_times": ["r²SCAN+rVV10 relaxation, perturbation theory and Allen–Feldman sums in our DFT code (105 atoms): 558 s on 16 vCPUs (AMD EPYC)."]}